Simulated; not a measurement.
{"formula": "Ba3Ag2Ga9", "space_group": "Immm", "property": "Bader charges", "method": {"name": "r²SCAN, with Bader's analysis of the density", "program": "our DFT code", "known_error": "In our tests on over 100 crystals, our DFT code's and VASP's mean charges of an element differed by 0.01 e in the median, and by about 0.3 e at most, in perchlorates, where our DFT code's match a calculation with all the electrons."}, "notes": ["Sites are numbered by element in the order of the structure's list, and are given only where an element's atoms differ by 0.05 e or more.", "A Bader charge is not an oxidation state: in a salt it's usually smaller, and in an alloy it also counts how the atoms share the space.", "Our own script averages the atoms' charges, and gives any maximum of the density on a bond between two like atoms of a non-metal or metalloid to those atoms.", "Electrons between the atoms, as in an electride, count as an atom's unless the density has a maximum there."], "structure": {"cell": {"a": 4.598, "b": 10.025, "c": 13.886}, "sites": [["Ba", "2a", 0, 0, 0], ["Ba", "4i", 0, 0, 0.3073], ["Ag", "4h", 0, 0.2048, 0.5], ["Ga", "2d", 0.5, 0, 0.5], ["Ga", "8l", 0, 0.2713, 0.1482], ["Ga", "8l", 0, 0.3632, 0.3377]], "relaxed_in": "r²SCAN", "starting_structure": "a calculated one from the Alexandria database"}, "values": {"mean_charges_e": {"Ba": 1.17, "Ag": -0.34, "Ga": -0.31}, "charges_of_unlike_sites_e": {"Ba1": 1.2, "Ba2": 1.15, "Ga1": -0.23, "Ga2": -0.29, "Ga3": -0.36}, "mean_basin_volumes_Å3": {"Ba": 25.3, "Ag": 23.2, "Ga": 22.0}}, "ground_state": {"method": "r²SCAN", "program": "our DFT code", "energy_above_hull_meV_per_atom": 94, "magnetic_order": "none"}, "run_times": {"this_property": ["Our DFT code, r²SCAN single point with Bader charges (14 atoms, 288 k-points): 15 s on 16 vCPUs (AMD EPYC)."]}}